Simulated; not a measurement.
{"step": "Ru(CO)2* → Ru(CO)* + CO*", "covered_by": "O*, 12 in the cell, or 11.8 a nm²", "face": "Ru(0001)", "about": "Part of a network of reactions for the thermal atomic layer deposition of Ru on itself. The slab was cut from the crystal at rev-vdW-DF2's lattice (a = 2.711, c = 4.276 Å), and is 6.4 Å thick, with its lowest 50% of atoms held. In rev-vdW-DF2's tests of this slab with Cl, CO and an adatom, a finer k-mesh than the energies' moved an energy of adsorption by up to 0.01 eV (0.5%), a wider cell (where the site was the same) by 0.01 eV (0.6%), and more held layers by 0.07 eV (3.3%), where the percentages are of those energies' mean size.", "method": "Plane-wave PAW DFT in our DFT code. rev-vdW-DF2 made the structures and vibrations, from starts that learned potentials proposed, and r²SCAN+rVV10, optB88-vdW and RPBE are single points on those structures. optB88-vdW is close kin to rev-vdW-DF2, so their agreement shows little. RPBE has no dispersion, so it binds large fragments too weakly, to the slab and to each other. A star marks what is adsorbed. Energies are electronic, with no zero-point energy unless they say so. PET-MAD ran with D3 dispersion. The slab is Ru64, with its lowest 32 atoms held, in a cell of 1.02 nm² by 25 Å, with a dipole correction. Its k-mesh is 2×2 shifted for structures and 3×3 shifted for energies, which are extrapolated from a Gaussian smearing of 0.2 eV. Each energy had a search for lower electronic states. rev-vdW-DF2's also tested for a magnet, and the other methods have spin only where it found one. In a bond or a structure the slab's atoms are marked (s) and the layer's (l), and z is from the slab's highest atom under the layer alone. Atoms count as bonded within 1.22 times the sum of their covalent radii plus 0.1 Å, and hollows of different stacking aren't told apart. Wavenumbers are with the slab held still, so by the reduced mass the stretch of a bond to one of its atoms is too low, by up to about half where that atom is much the lighter. The layer is held still too, so the stretch of a heavy atom's bond to one of its light atoms can be several times too low. The layer's copies are spectators, and whatever the equation names is added to them. Every structure has that same count, which stay whole on the slab but are arranged anew, and its energy is taken against the layer alone, as its own search arranged it, which needn't be the lowest way. What is added can squeeze the spectators into the rest of a small cell, which can cost more than on a wide face at this coverage. Only a metal atom that is added, bare or in a complex, may bond to spectators, and not if one of its ligands is their like. Any other bond to one counts as another species, and so as another step. Whether such a layer would form, or last at a process's temperature, isn't tested here. Each reactant and product is at its lowest found, in a cell of its own with the whole layer.", "the_layer_alone_in_rev-vdW-DF2": {"copies_by_their_bonds": {"O to 3 Ru": 12}}, "search": "The learned potential PET-MAD began 18 scans and 40 guesses with the bonds half made, tried tops in 80 further arrangements of the spectators, and refined the lowest. DFT tried 1 of its lowest paths, and a lower one may exist. Moves between sites, of the spectators too, are taken to be faster than the step.", "known_errors": ["Against 15 barriers of small molecules on Ru, Rh, Ir and NiAl, derived from measurements (three are those of functionals that match molecular beams, one of them RPBE), the mean absolute error was 0.41 eV (46% of the mean size) in rev-vdW-DF2, 0.50 (55%) in r²SCAN+rVV10, 0.35 (39%) in optB88-vdW and 0.16 (18%) in RPBE. On average rev-vdW-DF2 put the 7 from the gas 0.56 eV (77%) too low, the 5 splittings on the surface 0.29 eV (31%) too low and the 3 recombinations 0.28 eV (22%) too high. In rev-vdW-DF2, 29 differences between them of over 0.2 eV (0.87 on average) were 58% off, and 86% had the right sign. So rev-vdW-DF2 missed our pass mark (0.2 eV and 25%, with differences under 50% off and 85% right in sign). RPBE met it. Trends between faces are barely tested. No measured case had a halogen, a precursor or a large ligand, or was on Mo or a silicide.", "In all 26 whole reactions that were checked against tabulated enthalpies (of metal halides, carbonyls and RuO₄), all four methods put the way from the gaseous precursor to the film too far uphill, by a mean 1.6 to 1.9 eV a molecule (47% to 57% of the mean size). Their spread doesn't show this error, and how it's shared among the steps is unknown.", "That check is of clean faces. Among spectators only two values were checked, water's binding among O on Ru and CO's barrier to burning among O on Rh (with 0.44 of a layer, against the measured 0.5), and the mean absolute error was 0.18 eV (20% of the mean size) in rev-vdW-DF2, 0.33 (37%) in r²SCAN+rVV10, 0.18 (21%) in optB88-vdW and 0.27 (30%) in RPBE. These are too few for a pass.", "A lower arrangement may exist. A fragment that is no step's reactant has seldom had such a start.", "Of 161 random states and tops on covered faces, a search twice as long from another seed found one lower by over 0.1 eV for 29 (18%), by 1.12 eV at most, and only a higher one for 25. It found one for 1 of the 2 that had none.", "In 14 random cases with no spin in the narrower cells, VASP's r²SCAN+rVV10 gave the saddles' heights over their two ends within 0.008 eV of this program's on average (1.0% of their mean size), and 0.04 eV at worst."], "outcome": "The top is a saddle that was converged on DFT's forces, with a negative curvature along its mode. DFT relaxations from its two sides gave the structures before and after it. Those could stop at 0.05 eV/Å, so either may be a shelf and no true minimum.", "top_above_the_reactants_eV": {"covered": {"rev-vdW-DF2": 0.88, "r²SCAN+rVV10": 0.79, "optB88-vdW": 0.88, "RPBE": 1.0, "range": "0.21 eV, 24% of their mean size (0.09 eV without RPBE)"}, "clean": {"rev-vdW-DF2": 0.41, "r²SCAN+rVV10": 0.51, "optB88-vdW": 0.33, "RPBE": 0.13}}, "top_above_the_products_eV": {"covered": {"rev-vdW-DF2": 1.05, "r²SCAN+rVV10": 0.81, "optB88-vdW": 1.04, "RPBE": 1.21, "range": "0.40 eV, 39% of their mean size (0.24 eV without RPBE)"}, "clean": {"rev-vdW-DF2": 0.23, "r²SCAN+rVV10": 0.26, "optB88-vdW": 0.26, "RPBE": 0.36}}, "reaction_energy_eV": {"covered": {"rev-vdW-DF2": -0.17, "r²SCAN+rVV10": -0.02, "optB88-vdW": -0.16, "RPBE": -0.21, "range": "0.19 eV, 136% of their mean size (0.15 eV without RPBE)", "signs": "too near zero to tell"}, "clean": {"rev-vdW-DF2": 0.18, "r²SCAN+rVV10": 0.25, "optB88-vdW": 0.07, "RPBE": -0.23}}, "rise_of_the_top_from_the_clean_face_eV": {"rev-vdW-DF2": 1.84, "r²SCAN+rVV10": 1.7, "optB88-vdW": 1.69, "RPBE": 1.85, "range": "0.16 eV, 9% of their mean size (0.15 eV without RPBE)", "signs": "agree"}, "rates": {"about": "By transition-state theory, at kT/h over the highest in free energy of the top and the two sides, with no tunnelling, diffusion or count of equivalent paths. Where two fragments meet, a constant is per site, and is to be multiplied by both coverages. The adsorbate's atoms vibrate harmonically on a rigid slab, with imaginary modes and those under 50 cm⁻¹ raised to that, which understates the entropy of what is loosely bound. They leave out the layer's own vibrations and the entropy of its arrangements.", "°C": [200, 300, 400], "forward": {"rev-vdW-DF2_zero_point_change_to_the_top_eV": -0.03, "rev-vdW-DF2_prefactor_over_the_top_at_300_°C_per_s": "1.9e+12", "log10_rate_constant_per_s": {"rev-vdW-DF2": [3.3, 4.9, 6.0], "r²SCAN+rVV10": [4.2, 5.6, 6.6], "optB88-vdW": [3.2, 4.8, 6.0], "RPBE": [2.0, 3.8, 5.1], "range": [2.2, 1.8, 1.5], "range_without_RPBE": [1.0, 0.8, 0.6]}}, "backward": {"rev-vdW-DF2_zero_point_change_to_the_top_eV": -0.02, "rev-vdW-DF2_prefactor_over_the_top_at_300_°C_per_s": "2.4e+12", "log10_rate_constant_per_s": {"rev-vdW-DF2": [1.3, 3.3, 4.7], "r²SCAN+rVV10": [3.9, 5.4, 6.4], "optB88-vdW": [1.5, 3.4, 4.7], "RPBE": [-0.3, 1.9, 3.5], "range": [4.2, 3.5, 2.9], "range_without_RPBE": [2.6, 2.1, 1.7]}}}, "in_rev-vdW-DF2": {"apart": {"Ru(CO)2*": "Ru to 3 Ru; Ru to a spectator's O", "Ru(CO)*": "Ru to 3 Ru; Ru to a spectator's O (×2)", "CO*": "C to 1 Ru"}, "along_the_path": {"before": {"eV_against_the_top_on_the_structures_mesh": -0.13, "parting_Ru1–C2_Å": 2.41, "bonded": "Ru to 3 Ru; C to 1 Ru; Ru to a spectator's O (×2)"}, "top": {"eV_against_the_top_on_the_structures_mesh": 0.0, "parting_Ru1–C2_Å": 2.82, "bonded": "Ru to 3 Ru; C to 1 Ru; Ru to a spectator's O (×2)"}, "after": {"eV_against_the_top_on_the_structures_mesh": -0.04, "parting_Ru1–C2_Å": 3.02, "bonded": "Ru to 3 Ru; C to 1 Ru; Ru to a spectator's O (×2)"}}, "at_the_top": {"bonds_to_the_slab_Å": {"Ru1–Ru(s)": [2.43, 2.86, 2.97], "C2–Ru(s)": [1.91]}, "own_bonds_Å": {"C2–O3": 1.16, "Ru1–C4": 1.86, "C4–O5": 1.15}, "bader_charge_e": 0.49, "bader_charges_e": {"Ru1": 0.81, "C2": 0.87, "O3": -1.07, "C4": 0.94, "O5": -1.06}, "work_function_eV": {"the_layer_alone": 6.48, "with_it": 6.04}, "moment_of_the_cell_μB": 0.5, "wavenumbers_cm-1": "41 55 65 85 94 167 193 352 393 402 413 436 481 1938 1983", "to_the_nearest_spectators_Å": ["Ru1–O(l) 1.92", "Ru1–O(l) 2.29", "C2–O(l) 2.93"], "structure_Å": "Ru1 0.00 0.00 2.10; C2 2.03 -1.95 1.90; O3 2.19 -2.11 3.04; C4 -0.55 1.42 3.17; O5 -0.94 2.29 3.82; Ru(s) -0.81 -1.77 0.01; Ru(s) -2.09 0.48 0.04; Ru(s) 0.53 0.55 -0.21; Ru(s) 1.90 -1.82 0.00; O(l) -1.66 -0.83 1.60; O(l) 1.81 1.12 1.24; O(l) 4.51 -3.34 1.22"}}, "doubts": ["Some of these results are doubtful; see the notes after them."], "notes_on_the_results": {"doubts": ["Ru(CO)2* on the clean face has a ligand that touches its Ru only by another atom than the usual C, which is 2.55 Å away.", "On a rigid slab the saddle has no imaginary mode, so its lowest one is left out of the rates.", "In rev-vdW-DF2 the minimum just after the top is shallow, and lies about 1.01 eV above the products' own states. The way on from there wasn't followed, so the barrier may be too low."]}, "run_times": ["a search for a fragment's layers with the learned potential PET-MAD (82 atoms): 707 s on 16 vCPUs (AMD EPYC).", "anneals by molecular dynamics, and relaxations with a learned potential, and not DFT (76 atoms): 113 s on one shared H100.", "relaxations with a learned potential, and not DFT (76 atoms): 1 s on one shared H100.", "rev-vdW-DF2 relaxation of a slab in our DFT code, 4 runs (76 atoms): 34 to 38 s each on 16 vCPUs (AMD EPYC).", "rev-vdW-DF2 single point on a slab in our DFT code, with a search for lower electronic states, 4 runs (76 to 81 atoms): 18 to 350 s each on 16 vCPUs (AMD EPYC).", "a search for a fragment's poses with the learned potential PET-MAD (69 atoms): 247 s on 16 vCPUs (AMD EPYC).", "a search for a step's saddles with the learned potential PET-MAD, 2 runs (69 to 81 atoms): 412 to 1,406 s each on 16 vCPUs (AMD EPYC, Intel Xeon).", "a search for a fragment's poses among spectators with the learned potential PET-MAD (81 atoms): 306 s on 16 vCPUs (Intel Xeon).", "rev-vdW-DF2 search for a saddle and its ends in our DFT code, with the learned potential PET-MAD choosing the steps (81 atoms): 1,381 s on 16 vCPUs (AMD EPYC).", "r²SCAN+rVV10 single point on a slab in our DFT code, with a search for lower electronic states, 2 runs (76 to 81 atoms): 155 to 412 s each on 16 vCPUs (AMD EPYC).", "optB88-vdW single point on a slab in our DFT code, with a search for lower electronic states, 2 runs (76 to 81 atoms): 57 to 252 s each on 16 vCPUs (AMD EPYC).", "RPBE single point on a slab in our DFT code, with a search for lower electronic states, 2 runs (76 to 81 atoms): 37 to 229 s each on 16 vCPUs (AMD EPYC).", "rev-vdW-DF2 force constants of an adsorbate by finite differences in our DFT code (81 atoms): 896 s on 16 vCPUs (AMD EPYC)."]}